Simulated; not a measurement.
{"formula": "Rh5Ge3", "space_group": "Pbam", "property": "orbital make-up of the electronic states", "method": {"name": "r²SCAN, with Löwdin's projections of the states", "program": "our DFT code", "known_error": "In our tests on 61 crystals, our DFT code and VASP agreed within 0.05 eV on a centre and 1 point on a share nine times in ten, but another choice of orbitals often changes a share by 10 to 60% of itself, and typically moves a centre by 0.1 eV, or by 0.3 for an early metal's d and 0.7 for a metal's p."}, "notes": ["Our DFT code projects the states on free atoms' orbitals, made orthogonal by Löwdin's method, and our own script averages over energy, so counts and shares are approximate.", "A shell's centre is the mean energy of the middle 80% of its filled states, over all its element's atoms, and its marks are the means around their 10% and 90% points. Its count includes its share of the bonds, so a formally empty shell has one too.", "Energies are from the Fermi level, and states are counted down to −12 eV, or −17 for Ge 4s and Ge 4p. A shell may have gaps between its marks, so its centre is a mean and needn't be a level. Weight in a distant band can pull a mark far out, and the centre too.", "Densities of states are of both spins, and are converged to about 5%, except beside narrow peaks and in dips. Those at the Fermi level are averaged over about 0.1 eV, so beside a steep edge they take in its tail.", "The rest of the states lies in shells that aren't named, such as most elements' outer s, or in no orbital, as between the atoms. Most metals' empty p shells aren't projected on, so their neighbours' counts and shares take in part of that weight."], "structure": {"cell": {"a": 5.482, "b": 10.497, "c": 3.943}, "sites": [["Rh", "2a", 0, 0, 0], ["Rh", "4g", 0.1596, 0.2856, 0], ["Rh", "4h", 0.1637, 0.6085, 0.5], ["Ge", "2c", 0, 0.5, 0], ["Ge", "4h", 0.0917, 0.8444, 0.5]], "relaxed_in": "r²SCAN", "starting_structure": "a calculated one from the Materials Project"}, "values": {"filled_shells": {"Rh 4d": {"electrons_per_atom": 8.4, "centre_eV": -2.81, "lower_mark_eV": -5.3, "upper_mark_eV": -0.9}, "Ge 4s": {"electrons_per_atom": 1.3, "centre_eV": -9.88, "lower_mark_eV": -11.1, "upper_mark_eV": -5.4}, "Ge 4p": {"electrons_per_atom": 2.6, "centre_eV": -4.6, "lower_mark_eV": -6.6, "upper_mark_eV": -1.8}}, "states_at_the_fermi_level_per_eV_per_atom": 0.61, "mean_states_per_eV_per_atom_in_ranges_from_the_fermi_level": {"−1.5 to 0 eV": 0.86, "−0.3 to 0 eV": 0.61, "0 to 0.3 eV": 0.5, "0 to 1.5 eV": 0.45}, "shares_at_the_fermi_level_percent": {"Rh 4d": 83, "Ge 4p": 11, "Ge 4s": 2, "the rest": 4}, "states_at_the_fermi_level_per_eV_per_atom_of_its_element": {"Rh 4d": 0.81, "Ge 4s": 0.034, "Ge 4p": 0.18}}, "ground_state": {"method": "r²SCAN", "program": "our DFT code", "energy_above_hull_meV_per_atom": 25, "magnetic_order": "none"}, "notes_on_the_results": {"notes": ["Within 1.5 eV of the Fermi level the density of states, per eV and atom and averaged over about 0.1 eV, is highest (1.69) at −1.45 eV. Within 1.5 eV of the Fermi level it is lowest (0.19) at +0.40 eV."]}, "run_times": {"this_property": ["Our DFT code, r²SCAN single point with density of states (16 atoms, 252 k-points, 1,428-point k-mesh for the density of states): 42 s on 16 vCPUs (AMD EPYC)."]}}